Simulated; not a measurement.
{"formula": "YOF", "space_group": "P2_1/c", "property": "vacancy", "of": {"defect": "O vacancy", "charge": 0}, "method": {"name": "r²SCAN supercell, relaxed in a fixed cell", "program": "dft", "known_error": "In 25 pure metals the vacancy's energy was 0.3 eV from the measured one on average and up to 1.1 eV off, and O's in twelve oxides 0.8 eV and up to 1.9; no alloy or metallic compound was checked, and of magnetic compounds only two oxides, whose O vacancies were 0.3 and 0.9 eV too high."}, "notes": ["It is in a supercell of 72 atoms that repeats every 10.2 Å.", "In the compound the chemical potential of O is at most its element's, and wherever it is lower, the vacancy costs less by as much.", "Only the neutral defect was calculated, though in a crystal with a gap a charged one may cost less.", "The remaining notes are on the crystal's structure and ground state.", "The gap in r²SCAN is typically 20 to 30% too narrow, by our tests."], "structure": {"cell": {"a": 5.607, "b": 5.502, "c": 5.596, "beta": 99.7}, "sites": [["Y", "4e", 0.1953, 0.0245, 0.2863], ["O", "4e", 0.036, 0.7478, 0.51], ["F", "4e", 0.4468, 0.1868, 0.6422]], "relaxed_in": "r²SCAN", "starting_structure": "a calculated one from the Alexandria database"}, "values": {"formation_energy_with_its_atom_put_in_its_element_eV": 7.15, "the_same_with_no_atom_moved_eV": 7.2, "element_as": "O₂ molecules", "change_of_net_moment_muB": 0.0}, "ground_state": {"method": "r²SCAN", "program": "dft", "energy_above_hull_meV_per_atom": 6, "magnetic_order": "none"}, "notes_on_the_results": {"notes": ["Relaxing moves the nearest atoms: 4 Y by 0.02 Å outwards.", "The crystal's gap in r²SCAN is 5.61 eV, and the vacancy leaves 2.0 electrons in it, about 3.6 eV above the valence band.", "A learned potential (PET-OMat) gave DFT its first guess, and found no other low minimum by pushing the atoms around this vacancy.", "The remaining notes are on the crystal's structure and ground state.", "The crystal lies 6 meV per atom above another structure of this formula, a measured one (COD 2106385) in space group R-3m."]}, "run_times": {"this_property": ["The learned potential PET-OMat, relaxations of a supercell with a vacancy (71 atoms, 1 defect position): 32 s on 16 vCPUs (AMD EPYC).", "r²SCAN relaxation in a fixed cell, 2 runs (9 k-points): 27 s (72 atoms, 4 steps) and 33 s (71 atoms, 5 steps) on 16 vCPUs (AMD EPYC).", "r²SCAN single point, 4 runs (71 atoms): from 23 s (9 k-points) to 65 s (9 k-points, spin-polarised) on 16 vCPUs (AMD EPYC), summing to 3.0 min.", "r²SCAN single point, 2 runs (12 atoms): 13 s (54 k-points) and 17 s (108 k-points) on 4 vCPUs (AMD EPYC).", "Together these used 74 vCPU-minutes.", "Its runs, timed or not, include those on the perfect crystal, but not any shared ones behind its element's energy."]}}